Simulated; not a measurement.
{"formula": "MgH4C4O6", "space_group": "C2/c", "property": "elastic stiffness", "method": {"name": "r²SCAN, from the stresses under strains of about 1% with the atoms relaxed, at 0 K", "program": "dft", "known_error": "In our tests of r²SCAN on semiconductors and insulators without moments, the bulk modulus was typically 6% from the measured one (167 crystals), and the shear modulus 4%, mostly too high (57)."}, "notes": ["The constants are the independent ones, in Voigt's notation, with x along a and y in the plane of a and b.", "The first three moduli are a polycrystal's, as Hill's means of Reuss's and Voigt's bounds, and they give the sound speeds and the Debye temperature. The hydrostatic bulk modulus is a single crystal's, in the limit of zero pressure. The minimum conductivity is Cahill's estimate of what vibrations alone would carry in the same solid fully disordered, at high temperature, and isn't the crystal's.", "Cahill's estimate counts every atom, as if the stiff vibrations within a molecule carried heat like the rest, so it may be far too high.", "An elastically stable crystal can still have unstable vibrations.", "The remaining notes are on the crystal's structure and ground state.", "The gap in r²SCAN is typically 20 to 30% too narrow, by our tests."], "values": {"bulk_modulus_GPa": 44.2, "shear_modulus_GPa": 21.4, "young_modulus_GPa": 55.2, "poisson_ratio": 0.29, "elastically_stable": true, "elastic_constants_GPa": {"C11": 59.0, "C12": 46.6, "C13": 33.6, "C22": 98.9, "C23": 16.6, "C33": 72.4, "C44": 23.8, "C55": 24.6, "C66": 25.9, "C15": -13.8, "C25": -15.2, "C35": -4.7, "C46": -3.9}, "density_g_per_cm3": 2.01, "hydrostatic_bulk_modulus_GPa": 41.2, "bulk_modulus_bounds_GPa": [41.2, 47.1], "shear_modulus_bounds_GPa": [19.0, 23.8], "universal_anisotropy_index": 1.4, "bulk_over_shear_modulus": 2.07, "young_moduli_along_x_y_z_GPa": [26.0, 59.6, 51.4], "linear_compressibilities_along_x_y_z_per_TPa": [10.3, 5.49, 8.47], "longitudinal_sound_speed_km_per_s": 6.01, "transverse_sound_speed_km_per_s": 3.26, "mean_sound_speed_km_per_s": 3.63, "debye_temperature_K": 511, "minimum_lattice_thermal_conductivity_W_per_m_K": 1.6}, "structure": {"cell": {"a": 6.774, "b": 9.36, "c": 9.437, "beta": 108.1}, "sites": [["Mg", "4e", 0, 0.1434, 0.25], ["H", "8f", 0.0956, 0.1609, 0.5556], ["H", "8f", 0.0722, 0.3534, 0.9248], ["C", "8f", 0.1538, 0.283, 0.0166], ["C", "8f", 0.2271, 0.3695, 0.1608], ["O", "8f", 0.0215, 0.1733, 0.0372], ["O", "8f", 0.2123, 0.0061, 0.8457], ["O", "8f", 0.2242, 0.3047, 0.2782]], "relaxed_in": "r²SCAN", "starting_structure": "a measured one from the Crystallography Open Database"}, "ground_state": {"method": "r²SCAN", "program": "dft", "energy_above_hull_meV_per_atom": 137, "magnetic_order": "none"}, "run_times": {"this_property": ["r²SCAN relaxation in a fixed cell for the elastic constants, 9 runs (30 atoms, 63 k-points): from 17 s (6 steps) to 30 s (8 steps) on 16 vCPUs (AMD EPYC), summing to 3.5 min."]}}